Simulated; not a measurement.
{"formula": "AgS2O6F2", "space_group": "P2_1/c", "property": "a calculation that gave no result", "of": {"calculation": "the phonons' Boltzmann equation", "settings": {"functional": "r2SCAN", "temperature": 300, "grain": 100}}, "method": {"name": "the phonons' Boltzmann equation, for the crystal as relaxed in r²SCAN", "program": "dft"}, "notes": ["The remaining notes are on the crystal's structure and ground state.", "r²SCAN can choose the wrong magnetic order, or give one to a crystal that really has none."], "caution": "Some of these results are doubtful; see the notes after them.", "structure": {"cell": {"a": 10.24, "b": 7.819, "c": 8.965, "beta": 113.46}, "sites": [["Ag", "2a", 0, 0, 0], ["Ag", "2d", 0.5, 0, 0.5], ["S", "4e", 0.1467, 0.2193, 0.3306], ["S", "4e", 0.344, 0.7344, 0.2034], ["O", "4e", 0.0255, 0.2045, 0.174], ["O", "4e", 0.1465, 0.1186, 0.9108], ["O", "4e", 0.2101, 0.6906, 0.6798], ["O", "4e", 0.282, 0.1744, 0.3311], ["O", "4e", 0.3515, 0.6641, 0.0567], ["O", "4e", 0.4709, 0.6641, 0.7957], ["F", "4e", 0.114, 0.0833, 0.4392], ["F", "4e", 0.3585, 0.5747, 0.3134]], "relaxed_in": "r²SCAN", "starting_structure": "a calculated one from the Materials Project"}, "ground_state": {"method": "r²SCAN", "program": "dft", "energy_above_hull_meV_per_atom": 0, "magnetic_order": "ferromagnetic", "kind_of_order_is_decided_in_this_method": false}, "notes_on_the_results": {"notes": ["Those differ slightly, which adds to the error of any difference between the runs, and can by itself fail a check.", "The conductivity isn't settled, since in 4 of the 35 pairs of displaced supercells the electrons settled with other magnetic moments than the crystal's at rest.", "The remaining notes are on the crystal's structure and ground state.", "The magnetic order is undecided, since the lowest states are too close to rank with confidence.", "Without a U, the gap in r²SCAN of a compound with moments on an open d shell can be several times too narrow."]}, "run_times": {"this_calculation": ["Drawing of randomly displaced supercells: 7 s on 4 vCPUs (AMD EPYC).", "r²SCAN single point, 73 runs (spin-polarised): from 34 s (176 atoms, 2 k-points) to 7.3 min (220 atoms, 12 k-points) on 16 vCPUs, summing to 1.8 h.", "r²SCAN single point (220 atoms, 2 k-points, spin-polarised): 10 min on 16 vCPUs (AMD EPYC).", "Together these used 32 vCPU-hours."]}}